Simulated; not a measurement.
{"formula": "MnTiV4O12", "space_group": "C2", "property": "effective masses", "method": {"name": "r²SCAN+U without spin–orbit coupling or phonons, as the bare bands' conductivity masses, averaged over each edge's carriers at 300 K", "program": "The DFT code and BoltzTraP2 26.3.1"}, "notes": ["A carrier's mass is the harmonic mean over directions.", "The distance to the next band is the least at one k-point, among the states within 0.1 eV of the edge.", "A density-of-states mass is that of one band with both spins which would hold as many carriers.", "The moments are held in their order, which a real crystal may have lost at 300 K. Another order, even of nearly the same energy, can halve or double a heavy mass.", "Values are capped at 50 mₑ. A heavier mass is only rough, and the interpolation's noise can make it far too light.", "These masses can depend strongly on the U, and with the same U two codes differed by a quarter in one of our tests. Real carriers in such a crystal may hop as small polarons, which are left out.", "Coordinates of k are in the reciprocal axes of the conventional cell.", "The remaining notes are on the crystal's structure and ground state.", "In our tests on oxides, the gap in r²SCAN with a U missed measured ones by 0.5 eV on average, and was about as often too wide as too narrow.", "r²SCAN+U can choose the wrong magnetic order, or give one to a crystal that really has none."], "caution": "Some of these results are doubtful; see the notes after them.", "values": {"electron_mass_mₑ": 2.8, "electron_masses_by_direction_mₑ": {"at 5° from [10−1]": 2.1, "along b": 2.9, "at 29° from the normal to the ab plane": 3.8}, "electron_density_of_states_mass_mₑ": 2.0, "effective_density_of_conduction_states_at_300_K_per_cm3": 7e+19, "conduction_bottom_at": "zone-boundary point k = (0, 0, 0.5)", "distance_to_the_next_conduction_band_of_its_spin_eV": 0.09, "distance_to_the_conduction_bottom_of_the_other_spin_eV": 0.44, "hole_mass_mₑ": 6.0, "hole_masses_by_direction_mₑ": {"along b": 3.7, "along a": 4.7, "normal to the ab plane": "over 50"}, "hole_density_of_states_mass_mₑ": 4.8, "effective_density_of_valence_states_at_300_K_per_cm3": 2.7e+20, "valence_top_at": "zone-boundary point k = (0, 0, 0.5)", "distance_to_the_next_valence_band_of_its_spin_eV": 0.04, "distance_to_the_valence_top_of_the_other_spin_eV": 1.92}, "structure": {"cell": {"a": 10.504, "b": 8.954, "c": 5.562, "beta": 107.86}, "sites": [["Mn", "2a", 0, -0.0038, 0], ["Ti", "2b", 0, 0.1739, 0.5], ["V", "4c", 0.2193, 0.6921, 0.0511], ["V", "4c", 0.2197, 0.4872, 0.5696], ["O", "4c", 0.1051, 0.0282, 0.3983], ["O", "4c", 0.1082, 0.1688, 0.8616], ["O", "4c", 0.1272, 0.3317, 0.4704], ["O", "4c", 0.1545, 0.6289, 0.746], ["O", "4c", 0.162, 0.5933, 0.2539], ["O", "4c", 0.1835, 0.879, 0.0763]], "relaxed_in": "r²SCAN+U (U = 1.7 eV on Mn, 1.4 eV on Ti and 1 eV on V)", "starting_structure": "a calculated one from the Alexandria database"}, "ground_state": {"method": "r²SCAN+U", "program": "dft", "energy_above_hull_meV_per_atom": 58, "magnetic_order": "ferromagnetic", "kind_of_order_is_decided_in_this_method": false}, "notes_on_the_results": {"notes": ["Holes, whose edge lies at the zone-boundary point k = (0, 0, 0.5): 3.74 mₑ along b, 4.74 along a and 54 normal to the ab plane, with a harmonic mean of 6.04. Their density-of-states mass, that of one band with both spins which would hold as many carriers as all their valleys do, is 4.84 mₑ. At the edge's own wavevector, the next band of its spin lies 0.45 eV lower. Among the states within 0.1 eV of the edge, that vertical distance falls to about 0.04 eV. The other spin's edge lies about 1.92 eV lower.", "HSE06 puts the valence top at Γ, so the holes' masses may differ from these.", "The gap of these bands, 0.99 eV, is well under HSE06's, 2.17, but HSE06 can overstate the gaps of such compounds, so either may be the nearer.", "The remaining notes are on the crystal's structure and ground state.", "The magnetic order is undecided, since the lowest states are too close to rank with confidence.", "The gap depends on the order: in r²SCAN+U and on the same k-points, another state, with opposed spins and no net moment, has a gap that is 0.27 eV wider."], "on_the_method": {"known_error": "We have no test on magnets or on bands as narrow as its holes', whose masses depend strongly on the functional and the U, and whose real carriers often hop as small polarons."}}, "run_times": {"this_property": ["r²SCAN+U single point with band energies, 5 runs (18 atoms, 168 k-points, spin-polarised): from 37 s (bands at 66 k-points) to 98 s (bands at 320 k-points) on 16 vCPUs (AMD EPYC), summing to 6.2 min.", "BoltzTraP2, band interpolation and Boltzmann transport (18 atoms, 7 bands, 496 irreducible k-points): 5 s on 4 vCPUs (AMD EPYC).", "Together these used 99 vCPU-minutes."]}}